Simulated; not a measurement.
{"title": "The residual resistivity of amorphous Rh80P20", "composition, at.%": {"Rh": 80.0, "P": 20.0}, "series": ["The residual resistivity of amorphous Rh–P"], "method": "The Kubo–Greenwood formula, summed by our own script on the levels and velocities of plane-wave PAW DFT in VASP 6.6.1, in r²SCAN, PBEsol and LDA, all on structures that PBEsol relaxed at 400 eV on 2×2×2 k-points. Each method has one self-consistent run on each cell, on 8 other inequivalent k-points, at 400 eV, with a Gaussian smearing of 0.1 eV and the PBE PAW datasets P and Rh. The runs have no spin, and no moments were tried. A periodic cell conducts perfectly by itself, so each one's conductivity, as a mean over directions, was summed with an added scattering rate η of 0.1 to 0.5 eV (a Lorentzian's half width), and fitted to 1/(ρ + aη) + cη. The result is the cells' mean ρ, and the extrapolation is our own. The atoms are at rest, so it leaves out phonons, as well as grain boundaries, surfaces, spin–orbit coupling and localisation beyond the cell.", "structures found by": "Three glasses of 140 atoms in a cube were quenched on the learned potential PET-MAD-XS, which has no spin, with every mass set to 40 u. Each random packing was held at 3200 K for 4 ps, cooled to 960 K at a fixed volume, in 20 ps, and then further at zero pressure. The learned potential PET-MAD relaxed its atoms, and PBEsol then relaxed those and its volume. That is a far faster quench than any real one, and a deposited film may be less dense, differently ordered, partly crystalline or of several phases.", "our tests": "We haven't tested the size of the glass's cell, or the speed of its quench.", "lab check": "This method missed its lab check on glasses. r²SCAN (or PBEsol, for one with moments) was off by a factor of 1.5 on average, where our limit for passing is 1.35, against the measured resistivities of 14 amorphous alloys of transition metals with Si, Al or N. It was too low for 12 of them, and sevenfold too low for the richest in Si. It also put two of Ti with Si in the wrong order, among three pairs that differ only in composition. All were of two elements, only one had N, and none had Cu, Ru, Rh, Ir, B, C, O or two transition metals.", "results": {"r²SCAN": {"the residual resistivity, in µΩ·cm": 97.1, "the same from each cell alone, µΩ·cm": [95.3, 95.2, 101], "the same from η of 0.2 to 0.6 eV, µΩ·cm": 97.2, "states at the Fermi level, per eV and atom": 1.1}, "PBEsol": {"the residual resistivity, in µΩ·cm": 96.0, "the same from each cell alone, µΩ·cm": [94.5, 94.1, 99.5], "the same from η of 0.2 to 0.6 eV, µΩ·cm": 96.0, "states at the Fermi level, per eV and atom": 1.2}, "LDA": {"the residual resistivity, in µΩ·cm": 95.7, "the same from each cell alone, µΩ·cm": [94.2, 93.7, 99.1], "the same from η of 0.2 to 0.6 eV, µΩ·cm": 95.7, "states at the Fermi level, per eV and atom": 1.2}}, "the methods' range, as % of their mean": 1, "the relaxed cells, in PBEsol": {"density, g/cm³": 10.8, "shortest and typical distance from an atom of the first element to the nearest of the second, Å": {"P–P": [3.01, 3.46], "P–Rh": [2.18, 2.26], "Rh–Rh": [2.45, 2.61]}}, "the first cell": {"vectors, Å": [[12.404, 0.0, 0.0], [0.0, 12.404, 0.0], [0.0, 0.0, 12.404]], "atoms, Å": [["P", 4.65, 5.89, 8.16], ["P", 7.18, 0.32, 6.1], ["P", 0.65, 4.86, 9.08], ["P", 8.81, 7.84, 12.39], ["P", 11.89, 5.92, 4.37], ["P", 1.91, 4.66, 2.17], ["P", 6.97, 10.63, 0.63], ["P", 4.54, 10.9, 3.76], ["P", 2.46, 4.47, 6.37], ["P", 9.2, 11.35, 9.59], ["P", 5.45, 7.97, 11.27], ["P", 11.54, 9.15, 3.12], ["P", 9.92, 5.86, 10.19], ["P", 5.43, 7.48, 2.67], ["P", 3.91, 8.99, 6.62], ["P", 10.9, 12.27, 5.66], ["P", 9.52, 3.4, 4.43], ["P", 4.38, 12.38, 8.38], ["P", 7.21, 9.94, 7.56], ["P", 7.12, 1.5, 1.16], ["P", 11.67, 8.85, 6.79], ["P", 9.8, 2.83, 7.9], ["P", 0.68, 1.69, 9.12], ["P", 7.81, 3.74, 11.65], ["P", 11.09, 5.89, 0.79], ["P", 1.68, 0.89, 3.69], ["P", 4.85, 2.36, 4.49], ["P", 2.34, 7.74, 1.05], ["Rh", 10.08, 4.16, 11.9], ["Rh", 3.34, 0.03, 0.18], ["Rh", 2.41, 9.64, 5.1], ["Rh", 8.27, 1.79, 3.44], ["Rh", 11.1, 10.25, 8.8], ["Rh", 8.86, 1.22, 9.26], ["Rh", 11.99, 5.83, 10.98], ["Rh", 9.04, 10.05, 12.33], ["Rh", 1.68, 5.33, 4.41], ["Rh", 4.56, 2.34, 8.94], ["Rh", 2.9, 11.01, 10.43], ["Rh", 11.04, 0.1, 10.27], ["Rh", 0.33, 0.65, 1.87], ["Rh", 2.05, 2.26, 0.56], ["Rh", 2.08, 5.62, 12.34], ["Rh", 9.06, 4.41, 6.43], ["Rh", 11.19, 0.92, 7.68], ["Rh", 10.09, 8.17, 10.57], ["Rh", 10.85, 8.2, 0.97], ["Rh", 2.53, 1.33, 10.41], ["Rh", 8.3, 6.96, 5.8], ["Rh", 8.31, 3.62, 1.51], ["Rh", 6.29, 7.22, 9.38], ["Rh", 10.66, 12.16, 0.33], ["Rh", 5.99, 2.89, 2.57], ["Rh", 0.66, 8.0, 11.95], ["Rh", 6.73, 2.1, 10.44], ["Rh", 5.82, 4.61, 12.15], ["Rh", 11.01, 1.68, 4.26], ["Rh", 0.03, 4.02, 0.91], ["Rh", 2.17, 10.12, 0.38], ["Rh", 5.15, 1.33, 6.54], ["Rh", 10.61, 11.93, 2.94], ["Rh", 0.26, 8.01, 4.88], ["Rh", 3.2, 12.25, 5.13], ["Rh", 4.35, 9.42, 1.87], ["Rh", 2.7, 11.46, 2.53], ["Rh", 1.09, 9.33, 9.75], ["Rh", 2.48, 1.09, 7.64], ["Rh", 9.26, 9.65, 2.73], ["Rh", 5.51, 12.13, 1.47], ["Rh", 11.66, 10.12, 11.37], ["Rh", 6.69, 10.25, 2.99], ["Rh", 2.92, 10.8, 7.68], ["Rh", 3.2, 8.45, 11.17], ["Rh", 0.74, 3.16, 7.38], ["Rh", 8.72, 6.76, 8.52], ["Rh", 3.65, 3.55, 11.18], ["Rh", 7.55, 7.74, 3.42], ["Rh", 0.8, 2.96, 3.27], ["Rh", 5.08, 2.0, 0.18], ["Rh", 8.83, 1.62, 12.02], ["Rh", 6.78, 5.48, 7.27], ["Rh", 8.35, 12.1, 1.7], ["Rh", 10.23, 7.28, 3.58], ["Rh", 0.4, 10.83, 6.67], ["Rh", 8.02, 9.41, 9.59], ["Rh", 0.67, 0.89, 5.74], ["Rh", 8.88, 6.18, 1.45], ["Rh", 4.24, 4.52, 3.96], ["Rh", 5.35, 10.13, 9.06], ["Rh", 0.48, 6.54, 2.12], ["Rh", 9.0, 1.67, 6.08], ["Rh", 4.1, 6.0, 10.54], ["Rh", 8.58, 4.09, 9.46], ["Rh", 7.86, 6.17, 11.22], ["Rh", 0.52, 11.23, 3.99], ["Rh", 5.98, 6.14, 4.87], ["Rh", 1.53, 8.46, 7.33], ["Rh", 8.49, 11.78, 4.42], ["Rh", 5.9, 0.33, 4.1], ["Rh", 9.08, 11.48, 7.18], ["Rh", 6.2, 5.43, 2.2], ["Rh", 12.22, 10.49, 1.43], ["Rh", 7.82, 9.51, 5.33], ["Rh", 10.63, 10.09, 5.06], ["Rh", 2.73, 2.56, 5.24], ["Rh", 10.44, 2.05, 1.76], ["Rh", 11.74, 7.58, 8.67], ["Rh", 4.66, 4.02, 6.68], ["Rh", 11.85, 1.92, 12.08], ["Rh", 11.16, 2.74, 9.77], ["Rh", 11.66, 3.98, 5.42], ["Rh", 3.9, 4.06, 1.4], ["Rh", 1.5, 9.05, 2.77], ["Rh", 10.77, 6.63, 6.25], ["Rh", 3.58, 6.65, 6.14], ["Rh", 8.22, 5.16, 3.83], ["Rh", 10.75, 4.61, 2.87], ["Rh", 6.76, 3.47, 5.17], ["Rh", 0.87, 5.92, 7.04], ["Rh", 10.94, 4.97, 8.3], ["Rh", 1.09, 3.49, 10.8], ["Rh", 3.63, 1.58, 2.65], ["Rh", 2.87, 4.4, 8.72], ["Rh", 3.81, 7.98, 8.64], ["Rh", 9.45, 8.8, 7.28], ["Rh", 7.45, 11.84, 11.0], ["Rh", 6.74, 8.33, 0.75], ["Rh", 1.7, 6.8, 9.62], ["Rh", 5.97, 4.47, 9.56], ["Rh", 5.17, 10.23, 11.72], ["Rh", 0.85, 11.85, 9.03], ["Rh", 7.05, 2.73, 7.77], ["Rh", 4.97, 0.2, 10.55], ["Rh", 6.04, 8.04, 6.87], ["Rh", 0.83, 12.19, 11.79], ["Rh", 4.41, 6.82, 0.66], ["Rh", 6.71, 12.35, 8.35], ["Rh", 5.0, 8.79, 4.51], ["Rh", 5.46, 10.85, 6.32], ["Rh", 3.23, 7.09, 3.18]]}, "run_times": ["melting and quenching, on the learned potential PET-MAD-XS, 3 runs (140 atoms): 1,355 to 1,373 s each on 4 vCPUs (AMD EPYC).", "relaxations with the learned potential PET-MAD, and not DFT, 3 runs (140 atoms): 29 to 35 s each on 4 vCPUs (AMD EPYC, Intel Xeon).", "PBEsol relaxation, in VASP, 8 runs (140 atoms): 235 to 3,223 s each on 32 vCPUs (AMD EPYC, Intel Xeon).", "r²SCAN single point with optical matrix elements, in VASP, 3 runs (140 atoms): 1,466 to 2,328 s each on 32 vCPUs (AMD EPYC).", "PBEsol single point with optical matrix elements, in VASP, 3 runs (140 atoms): 837 to 1,640 s each on 32 vCPUs (AMD EPYC, Intel Xeon).", "LDA single point with optical matrix elements, in VASP, 3 runs (140 atoms): 830 to 1,555 s each on 32 vCPUs (AMD EPYC, Intel Xeon)."]}